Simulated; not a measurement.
{"formula": "LaMnCoSi2", "space_group": "I-4m2", "property": "magnetic moments under pressure", "method": {"name": "r²SCAN, from cells of slightly less and more volume with the shape and atoms relaxed, at 0 K", "program": "dft", "known_error": "In our tests of r²SCAN on three strongly magnetic metals, the net moment's fall with pressure was within 12% of the measured one in two of them, but three times too small in YFe₂, and in 29 crystals whose d ln m/d ln V was 1 or more, another meta-GGA found no magnetic order in half, and typically differed by a factor of two in the rest."}, "notes": ["The remaining notes are on the crystal's structure and ground state.", "r²SCAN puts the magnetic metals Cr, Fe and Co too low in energy beside many of their compounds, so one that has been made can seem unstable, most of all where that element is among its competing phases.", "r²SCAN can give a metal moments that are too large, or that the real one lacks, and can choose the wrong order."], "structure": {"cell": {"a": 4.091, "c": 10.289}, "sites": [["La", "2a", 0, 0, 0], ["Mn", "2c", 0, 0.5, 0.25], ["Co", "2d", 0, 0.5, 0.75], ["Si", "4e", 0, 0, 0.3738]], "relaxed_in": "r²SCAN", "starting_structure": "a calculated one from the Open Quantum Materials Database"}, "values": {"log_moment_slope_with_log_volume": 1.38, "hydrostatic_bulk_modulus_GPa": 97.5}, "ground_state": {"method": "r²SCAN", "program": "dft", "energy_above_hull_meV_per_atom": 27, "magnetic_order": "antiferromagnetic"}, "notes_on_the_results": {"notes": ["With 2% less and more volume (steps of 0.02 in ln V), and the shape and atoms relaxed, in the same magnetic order, the pressure changes by +2.03 and −1.87 GPa, which is a bulk modulus of 97.5 GPa. Each 1% of volume changes a by 0.34% and c by 0.32%.", "The integral of the spin density's size, which is 1.07 μB per atom, changes by −2.86% when squeezed and by +2.68% when stretched, so d ln m/d ln V is 1.38."]}, "run_times": {"this_property": ["r²SCAN relaxation in a fixed cell, 5 runs (10 atoms, 486 k-points, spin-polarised): from 14 s (1 step) to 21 s (3 steps) on 16 vCPUs (AMD EPYC), summing to 81 s."]}}